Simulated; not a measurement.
{"formula": "CaMo3O(PO4)3", "space_group": "P2_1/m", "property": "band gap", "method": {"name": "HSE06, without phonons or spin–orbit coupling", "program": "dft", "known_error": "In our one test on a magnet of a 4d or 5d metal HSE06's gap was about 2 eV wider than the measured one, and in 44 magnetic insulators of 3d metals it missed by 0.7 eV on average."}, "notes": ["An atomic sphere holds only a third to three quarters of a 4d or 5d ion's spin.", "The remaining notes are on the crystal's structure and ground state.", "The gap in r²SCAN+U may be too narrow, but a U on Mo or W can also open a gap in a crystal that is really a metal.", "r²SCAN+U can choose the wrong magnetic order, or give one to a crystal that really has none."], "caution": "Some of these results are doubtful; see the notes after them.", "values": {"band_gap_eV": 2.16, "gap_type": "direct", "valence_top_at": "Γ", "conduction_bottom_at": "Γ", "least_direct_gap_eV": 2.16, "sizes_of_the_largest_moments_within_atomic_spheres_μB": {"Mo": 1.7}}, "structure": {"cell": {"a": 7.51, "b": 6.612, "c": 10.638, "beta": 99.42}, "sites": [["Ca", "2e", 0.3452, 0.25, 0.8073], ["Mo", "2a", 0, 0, 0], ["Mo", "2e", 0.3515, 0.25, 0.2108], ["Mo", "2e", 0.7617, 0.25, 0.4397], ["P", "2e", 0.2186, 0.25, 0.4989], ["P", "2e", 0.6748, 0.25, 0.1094], ["P", "2e", 0.7465, 0.25, 0.7636], ["O", "2e", 0.0295, 0.25, 0.4189], ["O", "2e", 0.1084, 0.25, 0.102], ["O", "2e", 0.3614, 0.25, 0.41], ["O", "2e", 0.4822, 0.25, 0.0343], ["O", "2e", 0.6425, 0.25, 0.2506], ["O", "2e", 0.8165, 0.25, 0.6387], ["O", "2e", 0.9173, 0.25, 0.8711], ["O", "4f", 0.2262, 0.5526, 0.9085], ["O", "4f", 0.2511, 0.0675, 0.591], ["O", "4f", 0.3745, 0.5697, 0.2158]], "relaxed_in": "r²SCAN+U (U = 2.7 eV on Mo)", "starting_structure": "a calculated one from the Alexandria database"}, "ground_state": {"method": "r²SCAN+U", "program": "dft", "energy_above_hull_meV_per_atom": 43, "band_gap_eV": 1.94, "magnetic_order": "ferrimagnetic", "kind_of_order_is_decided_in_this_method": false}, "notes_on_the_results": {"notes": ["Both edges belong to the majority spin.", "HSE06 can hold up moments and open a false gap in a compound of a 4d or 5d metal that is really a metal, as many ruthenates and molybdates are.", "The remaining notes are on the crystal's structure and ground state.", "The magnetic order is undecided, since the lowest states are too close to rank with confidence.", "The gap depends on the order: in r²SCAN+U and on the same k-points, another state, with opposed spins and no net moment, has a gap that is 0.23 eV wider.", "A U works against bonds between atoms of Mo or W, and favours moments in their place. In this crystal, atoms of Mo or W have moments, and their polyhedra share edges or faces. Not all such neighbours really bond. But if these do, their moments, their couplings and the gap may be false, and a form with shorter bonds may be more stable. An oxide may also seem much more stable than it is: of 36 with such moments, the U lowered the energy above the hull in 28, and by over 100 meV per atom in 11."]}, "run_times": {"this_property": ["HSE06 single point with band energies (40 atoms, 18 k-points, bands at 6 k-points, spin-polarised): 59 s on 32 vCPUs (AMD EPYC).", "PBEsol+U single point (40 atoms, 8 k-points, spin-polarised): 20 s on 4 vCPUs (AMD EPYC).", "HSE06 single point (40 atoms, 18 k-points, spin-polarised): 80 s on 16 vCPUs (AMD EPYC).", "Together these used 54 vCPU-minutes."]}}